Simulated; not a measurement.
{"formula": "BaSrCdAsP", "space_group": "Cmc2_1", "property": "refractive index and optical absorption", "method": {"name": "r²SCAN+rVV10 by independent particles, moved to HSE06's gap, without excitons, local fields, phonons or spin–orbit coupling", "program": "dft", "known_error": "In our tests on 54 crystals with direct gaps over 1.2 eV, it missed the refractive index measured below the gap by 3% on average, while Abbe numbers were about a quarter too high, and absorption near the edge was often only half the measured."}, "notes": ["The onsets share the error of HSE06's gap. In our tests on 150 semiconductors to which it gave 1 to 4 eV, HSE06 missed the measured gap by 0.3 eV on average, and was up to about 1 eV too narrow in ionic ones.", "The remaining notes are on the crystal's structure and ground state.", "The gap in r²SCAN+rVV10 is typically 20 to 30% too narrow, by our tests."], "caution": "Some of these results are doubtful; see the notes after them.", "structure": {"cell": {"a": 4.48, "b": 17.559, "c": 7.383}, "sites": [["Ba", "4a", 0, 0.1988, 0], ["Sr", "4a", 0, 0.0297, 0.3131], ["Cd", "4a", 0, 0.407, 0.1583], ["As", "4a", 0, 0.1691, 0.5599], ["P", "4a", 0, 0.4439, 0.5201]], "relaxed_in": "r²SCAN+rVV10", "starting_structure": "a calculated one from the Open Quantum Materials Database"}, "values": {"refractive_index_at_long_wavelengths": 2.95, "electronic_permittivity": 8.7, "refractive_index_at_589_nm": 3.57, "refractive_index_at_589_nm_by_polarisation": {"along a": 3.63, "along b": 3.72, "along c": 3.35}, "birefringence_at_long_wavelengths": 0.093, "birefringence_at_589_nm": 0.365, "abbe_number": null, "onset_of_direct_absorption_at_1_per_μm_eV": 1.63, "onset_above_band_gap_eV": 0.17, "onset_of_direct_absorption_at_10_per_μm_eV": 2.43, "direct_absorption_at_589_nm_per_μm": 5.1, "efficiency_of_an_ideal_solar_cell_0.5_μm_thick_by_direct_absorption_percent": 27.1}, "ground_state": {"method": "r²SCAN+rVV10", "program": "dft", "energy_above_hull_meV_per_atom": 4, "magnetic_order": "none"}, "notes_on_the_results": {"notes": ["Every transition is moved up by 0.32 eV, which makes the least direct gap 1.45 eV, as in HSE06. That is also its band gap.", "The transition across r²SCAN+rVV10's least direct gap, at Γ, is weak: its Kane energy 2|p|²/m is 0.69 eV, as a mean over polarisations (2.1 along a, 0.00 along b and 0.00 along c). The first transition at that point whose mean Kane energy is 1 eV or more lies 0.07 eV higher.", "Some polarisation reaches 1 per μm at 1.55 eV, and at 1.98 eV all of them do, a spread of 0.43 eV. By axis, it is first reached at 1.98 eV along a, 1.70 eV along b and 1.55 eV along c.", "Up to 8 eV, the mean ε₂, smoothed by 0.1 eV, has a peak of 13 at 4.3 eV.", "Light of 589 nm lies above the direct gap, so the index there is the real part of a complex one, which we haven't tested and which can change fast with the wavelength. The mean index rises by 0.4511 from 656 to 486 nm, for an Abbe number of 5.7, which doesn't count, since the crystal absorbs at or near those wavelengths.", "Sunlight (AM1.5G) offers 30.7 mA/cm² above the band gap of 1.45 eV, of which a film 500 nm thick on a mirror, with no reflection at its front, absorbs 25.5. With only the radiative loss of a perfect absorber with that gap, a film's efficiency would be 27.1%."]}, "run_times": {"this_property": ["HSE06 single point with band energies (10 atoms, 48 k-points, bands at 1 k-point): 10 s on 16 vCPUs (AMD EPYC).", "r²SCAN+rVV10 single point with independent-particle optics (10 atoms, 60 k-points, 30-point k-mesh for the optics, 132 bands, k·p interpolation between the k-points): 1.8 min on 4 vCPUs (Intel Xeon).", "r²SCAN+rVV10 single point with independent-particle optics (10 atoms, 60 k-points, 1 k-point for the optics, 37 empty bands): 75 s on 4 vCPUs (Intel Xeon).", "Together these used 15 vCPU-minutes."]}}